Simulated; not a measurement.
{"formula": "Mg2AgAl", "space_group": "Cmcm", "property": "phonon-limited electrical resistivity", "method": {"name": "An attempt at harmonic phonons and their coupling to the electrons by linear response in r²SCAN, without spin–orbit coupling", "program": "dft", "known_error": "In our tests, several metals that have been made had an imaginary phonon in PBEsol, and of the 48 that didn't, three had one in r²SCAN."}, "structure": {"cell": {"a": 8.425, "b": 6.904, "c": 5.199}, "sites": [["Mg", "8g", 0.1872, 0.3416, 0.25], ["Ag", "4c", 0, 0.6692, 0.25], ["Al", "4a", 0, 0, 0]], "relaxed_in": "r²SCAN", "starting_structure": "a calculated one from the Alexandria database"}, "values": {"resistivity_300K_microohm_cm": null}, "ground_state": {"method": "r²SCAN", "program": "dft", "energy_above_hull_meV_per_atom": 16, "magnetic_order": "none"}, "notes_on_the_results": {"notes": ["No value is given. In r²SCAN it has an imaginary harmonic phonon, of 2.8i meV at q = (0, 0.5, 0) in the reciprocal axes of the cell that is given. The crystal may distort, or be held by its atoms' own motion, or the functional may be wrong. A mode this small can also come from too few k-points. In that phonon, Ag has 46% of the atoms' mean square displacement, Mg 29% and Al 25%. That displacement is 98% along c. Of the mean square motion between Ag and its nearest neighbours (Mg and Al), nearly all is across the bonds. There were 3 runs, in which the phonons' mesh, the k-points and the Fermi surface's mesh stood for supercells of the following widths. At 16, 31 and 83 Å, a calculated phonon was imaginary, at 2.5i meV. At 16, 47 and 83 Å, a calculated phonon was imaginary, at 2.1i meV. At 17, 52 and 86 Å, a calculated phonon was imaginary, at 2.8i meV."]}, "run_times": {"this_property": ["r²SCAN single point, 2 runs (8 atoms): 7 s (72 k-points) and 24 s (576 k-points) on 4 vCPUs (Intel Xeon).", "r²SCAN relaxation (8 atoms, 240 k-points, 2 steps): 9 s on 16 vCPUs (Intel Xeon).", "r²SCAN DFPT electron–phonon coupling with its ground state, Boltzmann resistivity and Eliashberg equations, stopped early after an imaginary phonon, 2 runs (8 atoms): 3.5 min (6×6×6 k-mesh, 3×3×3 q-mesh) and 9.1 min (864 k-points, 32-point q-mesh) on 60 vCPUs (Intel Xeon).", "r²SCAN DFPT electron–phonon coupling with its ground state, Boltzmann resistivity and Eliashberg equations, completed despite an imaginary phonon (8 atoms, 9×9×9 k-mesh, 3×3×3 q-mesh, 16×16×16 fine k- and q-mesh): 22 min on 60 vCPUs (Intel Xeon).", "Together these used 34 vCPU-hours."]}}